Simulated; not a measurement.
{"formula": "TbPO4", "space_group": "I4_1/amd", "property": "how the gap and the moments change with volume and pressure", "method": {"name": "a calculation under pressure, starting from the crystal as relaxed in PBEsol", "program": "our DFT code", "run_in": "PBEsol", "as_run": ["Our DFT code calculated the response to pressure, in PBEsol."], "in_general": "The crystal is held at 2% less and more volume, or 1% if its gap is narrow, with its shape and atoms relaxed, in the ground state's own method and magnetic order. The gap is that method's own, and not a hybrid's. No slope counts where the two sides differ widely, as when another band edge or spin state takes over. Our DFT code or VASP gives each cell's forces, stress, moments and levels. Our DFT code relaxes the atoms, and our own scripts do so for VASP, whose stress they correct for its cutoff. They also choose the cells and take differences.", "caveats": ["Our PAW files hold the 4f electrons of Tb in the core, as those of a trivalent ion, so its 4f moments and levels are left out unless a method treats that shell by name."]}, "structure": {"origin_choice": 2, "cell": {"a": 6.917, "c": 6.023}, "sites": [["Tb", "4a", 0, 0.75, 0.125], ["P", "4b", 0, 0.25, 0.375], ["O", "16h", 0, 0.0749, 0.2147]], "relaxed_in": "PBEsol", "starting_structure": "a measured one from the Crystallography Open Database"}, "values": {"gap's_slope_with_the_logarithm_of_the_volume_in_eV": -7.26, "gap's_slope_with_pressure_in_meV_per_GPa": 49.7, "least_direct_gap's_slope_with_the_logarithm_of_the_volume_in_eV": -7.26, "growth_of_the_moments_for_1%_more_volume_in_%": null, "bulk_modulus_under_hydrostatic_pressure_in_GPa": 146}, "notes_on_the_results": {"notes": ["Our DFT code calculated the response to pressure, in PBEsol.", "Under pressure: with 2% less and more volume (steps of 0.02 in ln V), and the shape and atoms relaxed, the pressure changes by +3.11 and −2.74 GPa, which is a bulk modulus of 146 GPa. Each 1% of volume changes a by 0.42% and c by 0.16%.", "The PBEsol gap changes by +146 meV when squeezed and by −144 meV when stretched, so dE/d ln V is −7.26 eV and dE/dP is 49.7 meV per GPa.", "The gap stays direct, so the least direct gap has the same slope."]}, "run_times": {"this_calculation": ["Our DFT code, PBEsol relaxation in a fixed cell, 5 runs (12 atoms, 256 k-points): from 7 s (1 step) to 31 s (4 steps) on 4 vCPUs (AMD EPYC), summing to 93 s.", "Our DFT code, PBEsol single point with band energies, 3 runs (12 atoms, 4×4×4 k-mesh, bands at 38 k-points): 7 to 9 s each on 4 vCPUs (AMD EPYC), summing to 23 s.", "Together these used 7.7 vCPU-minutes."]}}